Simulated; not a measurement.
{"formula": "KPb2Cl5", "space_group": "P2_1/c", "property": "the optical frequencies, with the atoms that move in each", "method": {"name": "lattice dynamics at Γ, starting from the crystal as relaxed in r²SCAN+D4", "program": "our DFT code", "run_in": "r²SCAN+D4", "as_run": ["Our DFT code calculated the vibrations at Γ from displacements in r²SCAN+D4, for the relaxed crystal."], "in_general": "The harmonic frequencies at the zone centre of the primitive cell are calculated in the ground state's own method and magnetic order, for a metal or an insulator. They leave out the longitudinal shift, anharmonicity and the rest of the zone, so they can't show that a crystal is stable. Against 15 or more crystals' measurements, r²SCAN's and HSE06's highest frequency was typically 2 or 3% off, more if soft. Our DFT code gives the force constants, or VASP the forces on displaced atoms, from which our own scripts take them. The scripts impose the crystal's symmetry and the acoustic sum rule, and find the modes."}, "notes": ["Our DFT code calculated the vibrations at Γ from displacements in r²SCAN+D4, for the relaxed crystal."], "structure": {"cell": {"a": 8.833, "b": 7.927, "c": 12.49, "beta": 89.99}, "sites": [["K", "4e", 0.0093, 0.0493, 0.3296], ["Pb", "4e", 0.2447, 0.5678, 0.4937], ["Pb", "4e", 0.5085, 0.0069, 0.3248], ["Cl", "4e", 0.0414, 0.1774, 0.0841], ["Cl", "4e", 0.2643, 0.6894, 0.7211], ["Cl", "4e", 0.269, 0.1549, 0.8117], ["Cl", "4e", 0.276, 0.5396, 0.9985], ["Cl", "4e", 0.4575, 0.1657, 0.0989]], "relaxed_in": "r²SCAN+D4", "starting_structure": "a measured one from the Crystallography Open Database"}, "values": {"lowest_optical_vibration_at_Γ_in_cm⁻¹": 30, "highest_vibration_at_Γ_without_the_longitudinal_shift_in_cm⁻¹": 218}, "notes_on_the_results": {"notes": ["Optical vibrations at Γ in cm⁻¹, each with the element that has the largest share of its kinetic energy: 30 (94% Pb), 34 (82% Pb), 35 (91% Pb), 36 (95% Pb), 36 (95% Pb), 39 (86% Pb), 39 (86% Pb), 42 (56% Pb), 42 (87% Pb), 45 (52% Pb), 45 (81% Pb), 46 (80% Pb), 50 (79% Pb), 50 (68% Pb), 54 (42% Cl), 56 (70% Pb), 56 (61% Pb), 58 (72% Pb), 63 (75% Pb), 65 (55% Cl), 67 (67% Pb), 68 (51% Pb), 74 (45% Pb), 75 (57% Cl), 75 (63% Cl), 76 (47% Cl), 77 (39% Cl), 78 (63% Cl), 79 (47% Cl), 81 (74% Cl), 86 (46% Cl), 89 (58% Pb), 90 (71% Cl), 91 (55% Cl), 91 (49% Cl), 93 (57% K), 98 (49% Cl), 99 (81% Cl), 102 (63% Cl), 103 (65% Cl), 105 (78% Cl), 109 (44% K), 109 (81% Cl), 109 (60% K), 110 (58% Cl), 110 (51% K), 110 (49% Cl), 113 (72% Cl), 114 (72% Cl), 114 (80% Cl), 118 (85% Cl), 119 (57% K), 124 (77% Cl), 126 (95% Cl), 126 (49% K), 127 (84% Cl), 129 (72% Cl), 129 (86% Cl), 131 (96% Cl), 132 (93% Cl), 134 (72% Cl), 135 (95% Cl), 139 (93% Cl), 140 (94% Cl), 141 (97% Cl), 143 (93% Cl), 145 (97% Cl), 146 (92% Cl), 151 (96% Cl), 152 (92% Cl), 156 (98% Cl), 157 (88% Cl), 157 (96% Cl), 158 (95% Cl), 161 (95% Cl), 161 (95% Cl), 163 (96% Cl), 165 (97% Cl), 167 (98% Cl), 168 (96% Cl), 175 (96% Cl), 175 (92% Cl), 177 (95% Cl), 179 (94% Cl), 191 (95% Cl), 198 (95% Cl), 199 (93% Cl), 200 (98% Cl), 208 (96% Cl), 212 (97% Cl), 213 (93% Cl), 218 (97% Cl), 218 (99% Cl). In a polar crystal these are the transverse frequencies.", "Each element's frequency in cm⁻¹, if one of its atoms moved in every primitive cell, all in step, with the other atoms held, as a root mean square over sites and directions: K 101, Pb 68 and Cl 142. The root mean square of all the frequencies at Γ, with the three acoustic ones as zero, is 123 cm⁻¹."]}, "run_times": {"this_calculation": ["Our DFT code, r²SCAN+D4 finite-difference Γ-point phonons with their ground state (32 atoms, 12 k-points): 18 min on 16 vCPUs (AMD EPYC)."]}}